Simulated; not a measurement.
{"formula": "AgNbO3", "space_group": "Pm-3m", "property": "relaxed structure and formation energy", "method": {"name": "r²SCAN", "program": "dft", "known_error": "On oxides and halides in our tests, it missed measured formation enthalpies by 0.07 eV per atom and volumes by 1% on average. Its competing phases and elements may have used one too. Put on one zero, their energies agreed within 0.13 meV per atom in nine of ten, but about one magnetic run in fifty ended in another state."}, "notes": ["The hull is built from a list of measured and predicted phases of these elements, in the same method. Most of those were relaxed by a learned potential and then loosely by DFT, which in a few left the potential's cell as it was.", "In our tests the cohesive energies of 22 transition metals missed by 0.4 eV per atom on average, and a compound carries its elements' errors in proportion.", "The formation energy is relative to fcc Ag, bcc Nb and O₂ molecules.", "A real form can lie above another if it is made at high pressure or temperature. DFT can also misrank two forms, as r²SCAN puts rutile above anatase, and hcp Co above bcc.", "r²SCAN puts Cu's and Ag's filled d levels too high, so such a compound's gap is typically 0.8 to 1.5 eV too narrow, and can close."], "caution": "Some of these results are doubtful; see the notes after them.", "values": {"formation_energy_eV_per_atom": -2.05, "energy_above_hull_meV_per_atom": 45, "cohesive_energy_eV_per_atom": 5.62, "band_gap_eV": 1.8, "gap_is_direct": false, "least_direct_gap_eV": 1.99, "density_g_per_cm3": 6.65, "volume_Å3_per_atom": 12.43, "magnetic_order": "none", "dimensions_of_bonding": 3, "is_polar": false, "nearest_neighbours_Å": {"Nb–O": 1.98, "Ag–O": 2.8}, "neighbours": {"Ag": "12 O at 2.80 Å [AgO₁₂ cuboctahedron]", "Nb": "6 O at 1.98 Å [NbO₆ octahedron]", "O": "2 Nb at 1.98 Å (180° apart) and 4 Ag at 2.80 Å"}, "shortest_distances_of_other_pairs_Å": {"Ag–Nb": 3.43, "Ag–Ag": 3.96, "Nb–Nb": 3.96}, "lowest_mixture_of_other_formulas": [{"formula": "Ag2Nb4O11", "space_group": "R3c", "share_of_atoms": 0.85, "formation_energy_eV_per_atom": -2.416, "structure_is_from": "the Materials Project"}, {"formula": "Ag2O", "space_group": "Pn-3m", "share_of_atoms": 0.15, "formation_energy_eV_per_atom": -0.148, "structure_is_from": "the Materials Project"}], "energy_above_that_mixture_meV_per_atom": 26}, "measured": ["Measured on AgNbO3 (phase not stated): band gap 2.9 eV.", "Measured on AgNbO3 (Pbcm): band gap 2.8 eV (polycrystal, UV-vis absorption).", "Measured on AgNbO3 (perovskite): band gap 2.7 eV (approximate value).", "Measured on AgNbO3 (phase not stated): band gap 2.86 eV.", "Measured on AgNbO3 (phase not stated): density 6.8 g/cm³ (theoretical (X-ray) density).", "Measured on NbAgO3 (Pbcm): volume 12.15 Å³/atom (292 K, diffraction)."], "structure": {"cell": {"a": 3.961}, "sites": [["Ag", "1a", 0, 0, 0], ["Nb", "1b", 0.5, 0.5, 0.5], ["O", "3c", 0, 0.5, 0.5]], "relaxed_in": "r²SCAN", "before_relaxation": {"source": "a calculated one from the Materials Project", "space_group": "Pm-3m", "cell": {"a": 4.024}, "sites": [["Ag", "1a", 0, 0, 0], ["Nb", "1b", 0.5, 0.5, 0.5], ["O", "3c", 0, 0.5, 0.5]]}}, "notes_on_the_results": {"notes": ["A learned potential took the relaxation's first steps, and DFT finished it. Its relaxation looked for no distortion of lower symmetry, except any that an order of spins or orbitals brings. A separate calculation of its harmonic phonons, in the same method, gave an imaginary mode. That may mean that the crystal would distort at 0 K. These values are for the structure as given.", "Through its 12 O, Ag shares faces with 6 Ag and 8 Nb, and corners with 12 Ag. Through its 6 O, Nb shares faces with 8 Ag, and corners with 6 Nb (Nb–O–Nb 180°).", "The crystal lies 45 meV per atom above another structure of this formula, one built by analogy in space group C2/m. That structure has a formation energy of −2.095 eV per atom and 14.3 Å³ per atom, and is listed with 20 atoms in its primitive cell. On its own mesh of k-points, that structure's gap is 2.1 eV in r²SCAN.", "Another structure of this formula, a measured one (COD 1100916) in space group Pbcm, lies 29 meV per atom below the crystal.", "The relaxed crystal is itself among the listed phases, one from the Materials Project, and the Materials Project or the COD lists a sample in its space group.", "No moments survive from a start with parallel spins.", "The band gap is indirect, from M to X. The least direct gap lies at X."]}, "run_times": {"relaxation_and_ground_state": ["r²SCAN single point, 2 runs (5 atoms): 4 s (128 k-points, spin-polarised) and 4 s (686 k-points) on 4 vCPUs (AMD EPYC).", "r²SCAN relaxation (5 atoms, 128 k-points, 4 steps): 4 s on 4 vCPUs (AMD EPYC).", "r²SCAN single point with band energies, 2 runs (5 atoms, 128 k-points): 4 s (bands at 46 k-points) and 4 s (bands at 8 k-points) on 4 vCPUs (AMD EPYC).", "Together these used 80 vCPU-seconds."]}}